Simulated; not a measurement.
{"formula": "TiCuGe", "space_group": "Pnma", "property": "dilute substitutional solute", "of": {"solute": "Fe"}, "method": {"name": "r²SCAN supercell, relaxed in a fixed cell and corrected for its strain", "program": "dft", "known_error": "In pure non-magnetic metals, plain r²SCAN missed 22 measured heats of solution by 0.13 eV on average and up to 0.5, 32 changes of volume by 0.6 Å³ and up to 3.8, with transition metals' the worst, and 18 bindings with a vacancy by 0.07 eV and up to 0.2, and all three heats at saturation were 0.3 to 0.7 eV too high; no compound was checked."}, "notes": ["One atom of Fe took the place of one of Cu or Ti or Ge in a supercell of 48 atoms that repeats every 9.6 Å, and the atoms were relaxed in the fixed cell. Each of three unlike sites was calculated.", "The remaining notes are on the crystal's structure and ground state.", "A real form can lie above another if it is made at high pressure or temperature. DFT can also misrank two forms, as r²SCAN puts rutile above anatase, and hcp Co above bcc."], "values": {"replaces": "Cu", "heat_of_solution_from_its_element_eV": -0.09, "chemical_potential_of_the_replaced_atom_for_that_heat_from_its_element_eV": -0.05, "heat_of_solution_at_saturation_eV": 0.12, "change_of_volume_Å3_per_solute_atom": 0.0, "solute_moment_μB": 2.3}, "structure": {"cell": {"a": 6.263, "b": 3.799, "c": 7.246}, "sites": [["Ti", "4c", 0.0212, 0.25, 0.1847], ["Cu", "4c", 0.1526, 0.25, 0.5672], ["Ge", "4c", 0.2632, 0.25, 0.8832]], "relaxed_in": "r²SCAN", "starting_structure": "a calculated one from the Materials Project"}, "ground_state": {"method": "r²SCAN", "program": "dft", "energy_above_hull_meV_per_atom": 22, "magnetic_order": "none"}, "notes_on_the_results": {"notes": ["Its heat of solution on Cu is −0.09 eV, counted from ferromagnetic bcc Fe (space group Im-3m), so dissolving it gives off heat. That is for the growth of the host that favours the solute most, with a chemical potential, counted from the element at 0 K, of −0.05 eV for Cu, in equilibrium with elemental Ge and solid Ti₅Ge₄ from the Materials Project. The heat would be 0.51 eV on Ti and 1.61 eV on Ge, in the growth that favours each. So those differences needn't be site preferences. The Fe prefers the site of Cu to that of Ti by 0.65 eV where the host is grown poorest in Cu, the site of Cu to that of Ti by 0.54 eV where it is poorest in Ti, and the site of Cu to that of Ti by 0.81 eV where it is poorest in Ge. At saturation the heat on Cu is 0.12 eV, with chemical potentials, counted from the elements at 0 K, of −0.16 eV for Fe and 0.00 eV for Cu, in equilibrium with solid TiFeGe from our own calculations. That heat depends on how stable solid TiFeGe really is, for which only a predicted structure was used. The higher the heat at saturation, the less dissolves. r²SCAN puts the magnetic metal Fe too low in energy beside many of its compounds, so a heat that is counted from it may be some tenths of an eV too high, above all where the solute loses its moment.", "With the Fe on Cu, relaxing moves the nearest atoms: 4 Ge by under 0.01 Å on average; 2 Ti by 0.04 Å inwards. The Fe ends 0.10 Å off the site, and as nearest neighbours has 4 Ge at 2.40 Å, 3 Ti at 2.76 to 2.80 Å and 2 Cu at 2.78 Å. By the cell's stress and the host's bulk modulus, each atom of Fe would hardly change the crystal's volume, by 0.0 Å³. The Fe has a moment of 2.30 μB. A real solute's may fluctuate or be screened, which this calculation can't show, and its size and heat depend on it. The cell has a net moment of 1.89 μB, along the solute's. The host's largest moments, up to 0.26 μB, are on 1 Ti at 2.9 Å from the solute's site.", "On Ti the Fe would change the volume by −2.0 Å³, has a moment of 2.98 μB, and has 5 Ge at 2.57 to 2.79 Å and 6 Cu at 2.87 to 2.95 Å. On Ge it would change the volume by −0.6 Å³, has a moment of 2.10 μB, and has 5 Ti at 2.40 to 2.69 Å and 4 Cu at 2.41 to 2.53 Å.", "No site between the atoms was calculated. Each cell was relaxed again after the Fe had been pushed 0.3 Å off its place, so that no symmetry could hold it. That gained no more than 0.02 eV. A lower form may still have been missed. Zero-point motion and the entropy of vibrations are left out.", "The remaining notes are on the crystal's structure and ground state.", "The crystal lies 22 meV per atom above another structure of this formula, one built by analogy with a form of HfCuGe, in space group I4/mmm."]}, "run_times": {"this_property": ["Choice of a supercell: 2 s on 16 vCPUs (AMD EPYC).", "r²SCAN single point (12 atoms, 864 k-points): 95 s on 4 vCPUs (AMD EPYC 7R43).", "r²SCAN single point, 8 runs: from 14 s (12 atoms, 864 k-points) to 5.0 min (48 atoms, 6×6×6 k-mesh, spin-polarised) on 16 vCPUs (AMD EPYC), summing to 17 min.", "r²SCAN relaxation in a fixed cell, 12 runs (48 atoms, 3×3×3 k-mesh): from 28 s (4 steps) to 2.7 min (spin-polarised, 5 steps) on 16 vCPUs (AMD EPYC), summing to 17 min.", "Together these used 9.1 vCPU-hours.", "Its runs, timed or not, include those on the perfect crystal, but not any shared ones behind its elements' energies and its competing phases."]}}